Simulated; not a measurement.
{"property": "XPS core-level shifts at a defect", "host": "hafnon, HfSiO₄", "formula": "HfSiO4", "space_group": "I4_1/amd", "defect": "a vacancy of O next to a vacancy of O", "symbol": "v_O–v_O(-2)", "charge": -2, "series": ["Core-level shifts of the host's atoms around native defects in hafnon, HfSiO₄"], "method": "Every value is calculated by DFT, and not measured, in the plane-wave PAW program VASP 6.6.1. The cell has 180 sites, on a lattice from r²SCAN in our DFT code, with one mean-value k-point, a cutoff of 410 eV and the PAW files Hf_sv_GW, O and Si_GW. The start is the lowest state of this charge in an earlier search of many sites, shapes and spins, in r²SCAN and HSE06. Its relaxation is in the meta-GGA r²SCAN, as a closed shell. That state's bonds, charges and core levels are used to choose at most three atoms, within 5.5 Å of the defect. On that structure, r²SCAN, the screened hybrid HSE06 and the GGA PBEsol give each one's binding energy as the difference of two total energies (ΔSCF), without and with a whole core hole. Its electron leaves the cell, the valence electrons relax, and the atoms and the other core electrons are held. The hole has no spin, and there is no spin–orbit coupling. Such an energy holds a constant of the PAW file, so only its shift is given, from a reference in the same supercell. Our own code aligns each cell with the perfect one by its far atoms' core levels, and takes out the potential of a charged defect's images, as Kumagai and Oba's point charges (Phys. Rev. B 89, 195205) in the crystal's calculated static permittivity. Bader charges are from critic2, with the smooth valence density summed in the whole density's basins, so they can differ from all-electron ones. The warm-ups start from neutral atoms' density, which in a charged cell draws a harmless warning from VASP's mixer (BRMIX).", "definitions": "A positive shift is to a higher binding energy. It's that between two peaks of one sample, with one Fermi level, in the limit of few defects. A defect that moves the Fermi level also moves all the peaks together, which isn't counted. A charged defect's own potential is counted, with no screening by free carriers or by a nearby defect of the other sign. The initial-state part is from the Kohn–Sham core level in the ground state, and the screening part is the rest, which is negative where the electrons screen the hole better than at the reference. The final state is the one that an SCF with a closed shell reached, and there are no satellites, widths or intensities. Few atoms lie beside a dilute defect, so a shift doesn't show that its peak could be seen. A small v is a vacancy.", "lab_check": "This method missed its lab check, whose mark was a mean miss of 25%. On 36 shifts of a host's atom with one or two known bonds changed, r²SCAN's mean miss was 0.63 eV, or 56% of the measured shifts' mean size (59% in HSE06 and 52% in PBEsol). Of the 34 that were measured at 0.3 eV or more, it gave 33 the right sign and 1 almost no shift, but it gave the smaller shift of Si–H in silicon the wrong sign. All are lines of O, C, Si, Ge or As, so no metal's line was checked, and none was measured at a lone defect in a bulk crystal. They are of the same bond at a surface, at an interface or in a film, where its strain, screening and charge differ. Our shift was too large in 13 of the 14 where our defect was charged (mostly O–H), and too small in 15 of the 22 where it was neutral. On 6 shifts between two forms of a guest, mostly in heavily doped or implanted samples, r²SCAN's mean miss was 2.55 eV (89%), with every sign right. Most of that miss is from two shifts in SiO₂ between forms of opposite charge, which it made about 2.5 times too large.", "known_error": "In our tests in r²SCAN, a cell about twice as large moved 35 shifts at 16 charged defects by a mean 0.02 eV (1.5% of their mean size) and at most 0.08, and 12 shifts at 6 neutral ones by a mean 0.04 eV (6%) and at most 0.15, at a deep defect in silicon. A cutoff of 600 eV with harder PAW files for the light elements moved 20 shifts by a mean 0.01 eV (0.7%). Like atoms' core levels in the perfect cells differ by up to 0.04 eV, and mostly by under 0.01, so a shift of under 0.1 eV means little. Searching 61 defects again, with three times the random moves, found a lower state at 7 of their 183 stable charges (4%).", "notes": ["Any electrons in the empty site are counted in its neighbours' Bader charges, and can be shared out unevenly among like atoms, so only their sum is reliable.", "In our tests on a few gas molecules, this PAW file for Hf, with its frozen core, made Hf 4f shifts from the HfO₂ molecule's line about 0.3 eV (19%) larger than all-electron ΔSCF's in PySCF.", "In our tests on a few gas molecules, the frozen core of this PAW file for Si made Si 2p shifts about 10% larger than all-electron ΔSCF's in PySCF with bonds to F or Cl, and about 20% with bonds to O."], "lines": [{"line": "Hf 4f", "atom": "Hf3", "which": "the Hf whose bonds the defect changes most, or one of several such, which is on or near a site of its own, 1.6 Å from the nearest part of the defect", "neighbours_in_r²SCAN": "5 O at 2.12 to 2.51 Å and 2 Si at 2.65 to 2.75 Å", "Bader_charge_in_r²SCAN_e": 2.02, "against": "the line of Hf in the perfect crystal", "shift_eV": {"r²SCAN": -2.86, "HSE06": -3.04, "PBEsol": -2.52}, "agreement_between_methods": "The three methods agree on the sign. They span 0.52 eV, or 19% of their mean size.", "parts_in_r²SCAN_eV": {"initial_state": -1.94, "screening": -0.92}, "alignment_and_images_included_in_r²SCAN_eV": -0.58, "reference_sites_in_r²SCAN": [{"neighbours": "8 O at 2.12 to 2.26 Å", "Bader_charge_e": 2.74}]}, {"line": "O 1s", "atom": "O18", "which": "the O whose bonds the defect changes most, or one of several such, which is on or near a site of its own, 4.2 Å from the nearest part of the defect", "neighbours_in_r²SCAN": "1 Si at 1.58 Å and 1 Hf at 2.01 Å", "Bader_charge_in_r²SCAN_e": -1.49, "against": "the line of O in the perfect crystal", "shift_eV": {"r²SCAN": -1.33, "HSE06": -1.39, "PBEsol": -1.29}, "agreement_between_methods": "The three methods agree on the sign. They span 0.10 eV, or 7% of their mean size.", "parts_in_r²SCAN_eV": {"initial_state": -1.33, "screening": 0.0}, "alignment_and_images_included_in_r²SCAN_eV": -0.54, "reference_sites_in_r²SCAN": [{"neighbours": "1 Si at 1.62 Å and 2 Hf at 2.12 to 2.26 Å", "Bader_charge_e": -1.48}]}, {"line": "Si 2p", "atom": "Si1", "which": "the Si whose bonds the defect changes most, or one of several such, which is on or near a site of its own, 1.3 Å from the nearest part of the defect", "neighbours_in_r²SCAN": "3 O at 1.71 to 1.73 Å", "Bader_charge_in_r²SCAN_e": 1.67, "against": "the line of Si in the perfect crystal", "shift_eV": {"r²SCAN": -2.18, "HSE06": -2.16, "PBEsol": -1.99}, "agreement_between_methods": "The three methods agree on the sign. They span 0.19 eV, or 9% of their mean size.", "parts_in_r²SCAN_eV": {"initial_state": -1.36, "screening": -0.82}, "alignment_and_images_included_in_r²SCAN_eV": -0.57, "reference_sites_in_r²SCAN": [{"neighbours": "4 O at 1.62 Å", "Bader_charge_e": 3.19}]}], "structure_in_r²SCAN": {"shape": "A 3-fold site of O is empty. A 3-fold site of O is empty. The two empty sites are 2.83 Å apart. Of the host's other atoms, these have drawn together: Si–Hf from 3.61 to 2.75 Å.", "largest_force_eV_per_Å": 0.02, "triplet_above_the_closed_shell_at_this_structure_and_k_point_eV": 0.46, "nearest_and_most_shifted_atoms": {"columns": "atom, x, y and z (Å from the defect's middle), Bader charge (e), and initial-state shift (eV; Hf 4f, O 1s and Si 2p) from its own site in the perfect crystal, or for one of the defect's own atoms from its reference", "rows": ["Si1 0.553 -1.892 -0.242 +1.67 -1.36", "Si2 0.363 0.956 -1.671 +1.72 -1.24", "Hf3 0.597 0.584 0.945 +2.02 -1.94", "Hf4 -2.621 1.032 -0.372 +2.58 -0.41", "Hf5 0.631 -2.225 2.645 +2.45 -1.29", "O6 0.581 -3.325 0.727 -1.48 -0.95", "O7 -1.429 0.940 1.473 -1.49 -0.18", "O8 1.826 1.043 -0.816 -1.48 -0.86", "O9 0.579 -0.170 3.071 -1.51 -0.59", "O10 0.538 2.207 -2.866 -1.45 -0.91", "O11 1.800 -2.166 -1.380 -1.46 -0.89", "O12 0.520 -0.173 -2.915 -1.46 -0.86", "O13 -0.627 -2.290 -1.418 -1.45 -0.98", "O14 -2.650 -0.166 -2.243 -1.49 -0.30", "O15 -1.473 -2.225 2.239 -1.49 -0.48", "O16 -2.688 2.262 -2.252 -1.49 -0.33", "O17 0.614 3.093 0.810 -1.50 -1.24", "O18 0.602 2.366 3.262 -1.49 -1.33"]}, "primitive_cell_Å": ["3.2906 3.2906 2.9854", "-3.2906 -3.2906 2.9854", "3.2906 -3.2906 -2.9854"], "supercell_matrix": [[3, 1, 1], [-1, 0, 2], [-2, -3, -2]], "nearest_image_Å": 13.7}, "run_times": ["r²SCAN relaxation in VASP, with core levels and a triplet's single point (178 atoms): 1,151 s on 16 vCPUs (AMD EPYC).", "r²SCAN relaxation of the perfect cell in VASP, with core levels (180 atoms): 632 s on 16 vCPUs (AMD EPYC).", "r²SCAN single point in VASP, and its Bader charges in critic2, 2 runs (178 to 180 atoms): 389 to 458 s each on 16 vCPUs (AMD EPYC, Intel Xeon).", "r²SCAN single points without a core hole and with each, in VASP, from a semilocal warm-up, 4 runs (178 to 180 atoms): 908 to 1,193 s each on 16 vCPUs (AMD EPYC).", "HSE06 single point without a core hole, in VASP, from a semilocal warm-up, 2 runs (178 to 180 atoms): 2,517 to 2,858 s each on 16 vCPUs (AMD EPYC).", "HSE06 single point with a core hole, in VASP, from a semilocal warm-up, 6 runs (178 to 180 atoms): 2,047 to 2,689 s each on 16 vCPUs (AMD EPYC, Intel Xeon).", "PBEsol single points without a core hole and with each, in VASP, from a semilocal warm-up, 4 runs (178 to 180 atoms): 298 to 1,226 s each on 16 vCPUs (AMD EPYC).", "PBEsol single point without a core hole, in VASP, from a semilocal warm-up (180 atoms): 259 s on 16 vCPUs (AMD EPYC)."]}